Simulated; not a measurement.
{"formula": "BaTiGe3O9", "space_group": "P-6c2", "property": "electronic permittivity and Born charges", "method": {"name": "HSE06 perturbation theory, with the ions held, on the structure from r²SCAN", "program": "dft", "known_error": "In our tests of HSE06 on 19 crystals without moments, the electronic permittivity was typically 2% from the measured one, and at worst 35% too low."}, "notes": ["The indices and the reflectance, at normal incidence, hold well below the gap and above the vibrations, and the polarisability is by Clausius and Mossotti's relation. A single permittivity is a mean over directions, and the single index and the reflectance follow from the mean electronic permittivity. The principal indices are listed lowest first, and the birefringence is their spread.", "Tensors have x along a and y in the plane of a and b, and a Born tensor is that of the atom at its site's listed position, with a row for each direction of the field. An element's sites are numbered in the structure's order.", "The structure's stability wasn't tested in HSE06.", "The remaining notes are on the crystal's structure and ground state.", "In a wide-gap oxide of Ti, V, Nb, Ta, Mo or W, the gap in r²SCAN is typically 0 to 15% below the measured edge of absorption, by our tests."], "structure": {"cell": {"a": 6.825, "c": 10.201}, "sites": [["Ba", "2a", 0, 0, 0], ["Ti", "2c", "1/3", "2/3", 0], ["Ge", "6k", 0.4448, 0.0329, 0.25], ["O", "6k", 0.3929, 0.2634, 0.25], ["O", "12l", 0.1088, 0.4199, 0.1078]], "relaxed_in": "r²SCAN", "starting_structure": "a calculated one from the Materials Project"}, "values": {"electronic_permittivity": 3.22, "refractive_index": 1.8, "principal_refractive_indices": [1.778, 1.778, 1.831], "birefringence": 0.053, "reflectance_below_the_gap": 0.081, "electronic_polarisability_Å3_per_formula_unit": 20.9, "electronic_permittivity_tensor": [[3.16, 0, 0], [0, 3.16, 0], [0, 0, 3.35]], "born_charges_e": [{"site": "Ba", "mean": 2.76, "tensor": [[3.03, 0, 0], [0, 3.03, 0], [0, 0, 2.23]]}, {"site": "Ti", "mean": 5.5, "tensor": [[5.03, 0, 0], [0, 5.03, 0], [0, 0, 6.43]]}, {"site": "Ge", "mean": 3.58, "tensor": [[2.98, -0.13, 0], [0.38, 4.06, 0], [0, 0, 3.69]]}, {"site": "O1", "mean": -1.9, "tensor": [[-1.52, 0.61, 0], [0.46, -2.96, 0], [0, 0, -1.22]]}, {"site": "O2", "mean": -2.21, "tensor": [[-1.73, -0.48, 0.85], [-0.52, -2.23, 0.65], [0.92, 0.79, -2.68]]}]}, "measured": ["Measured on BaTiGe3O9 (hexagonal, benitoite-like superstructure): refractive index 1.886 (single crystal, at 589 nm, along c, 298 K, quenched).", "Measured on BaTiGe3O9 (hexagonal, benitoite-like superstructure): refractive index 1.838 (single crystal, at 589 nm, in the basal plane, 298 K, quenched)."], "ground_state": {"method": "r²SCAN", "program": "dft", "energy_above_hull_meV_per_atom": 19, "magnetic_order": "none"}, "run_times": {"this_property": ["HSE06 single point (28 atoms, 18 k-points): 30 s on 16 vCPUs (AMD EPYC).", "HSE06 DFPT permittivity and Born charges with their ground state (28 atoms, 18 k-points, further k-points of its own for the field's response): 79 s on 32 vCPUs (AMD EPYC).", "Together these used 50 vCPU-minutes."]}}